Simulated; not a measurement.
{"formula": "Mg3Au13", "space_group": "P4mm", "property": "relaxed structure and formation energy", "method": {"name": "r²SCAN", "program": "dft", "known_error": "On alloys and other crystals with few anions or none in our tests, it missed measured formation enthalpies by 0.05 eV per atom and volumes by 1.5% on average. Its competing phases and elements may have used any of our builds. Put on one zero, their energies agreed within 0.13 meV per atom in nine of ten, but about one magnetic run in fifty ended in another state."}, "notes": ["A learned potential took the relaxation's first steps, and DFT finished it. No distortion of lower symmetry was looked for, except any that an order of spins or orbitals brings, so the crystal may be unstable against one.", "The values with spin–orbit coupling rest on a further run, with no atom moved. All the others leave it out.", "The hull is built from a list of measured and predicted phases of these elements, in the same method. Most of those were relaxed by a learned potential and then loosely by DFT, which in a few left the potential's cell as it was.", "In our tests the cohesive energies of 22 transition metals missed by 0.4 eV per atom on average, and a compound carries its elements' errors in proportion.", "The states at the Fermi level are averaged over about 0.1 eV.", "A label such as Mg1 counts that element's sites, in the structure's order.", "The formation energy is relative to hcp Mg and fcc Au.", "Our list of phases has no other structure of this formula, so none was compared.", "The relaxed crystal is itself among the listed phases, one from the Materials Project."], "structure": {"cell": {"a": 4.093, "c": 16.555}, "sites": [["Mg", "1a", 0, 0, 0], ["Mg", "1a", 0, 0, 0.2537], ["Mg", "1b", 0.5, 0.5, 0.4996], ["Au", "1a", 0, 0, 0.5007], ["Au", "1a", 0, 0, 0.7481], ["Au", "1b", 0.5, 0.5, 0.0029], ["Au", "1b", 0.5, 0.5, 0.2487], ["Au", "1b", 0.5, 0.5, 0.7544], ["Au", "2c", 0.5, 0, 0.1261], ["Au", "2c", 0.5, 0, 0.3755], ["Au", "2c", 0.5, 0, 0.6229], ["Au", "2c", 0.5, 0, 0.8795]], "relaxed_in": "r²SCAN", "before_relaxation": {"source": "a calculated one from the Materials Project", "space_group": "P4mm", "cell": {"a": 4.078, "c": 16.697}, "sites": [["Mg", "1a", 0, 0, 0], ["Mg", "1a", 0, 0, 0.2542], ["Mg", "1b", 0.5, 0.5, 0.5005], ["Au", "1a", 0, 0, 0.5007], ["Au", "1a", 0, 0, 0.7478], ["Au", "1b", 0.5, 0.5, 0.0021], ["Au", "1b", 0.5, 0.5, 0.2489], ["Au", "1b", 0.5, 0.5, 0.754], ["Au", "2c", 0.5, 0, 0.1256], ["Au", "2c", 0.5, 0, 0.3761], ["Au", "2c", 0.5, 0, 0.6229], ["Au", "2c", 0.5, 0, 0.8788]]}}, "values": {"formation_energy_eV_per_atom": -0.307, "energy_above_hull_meV_per_atom": 6, "cohesive_energy_eV_per_atom": 3.41, "band_gap_eV": 0.0, "states_at_fermi_level_per_eV_per_atom": 0.25, "unenhanced_sommerfeld_coefficient_mJ_per_K2_per_mol_of_atoms": 0.59, "density_g_per_cm3": 15.77, "volume_Å3_per_atom": 17.33, "magnetic_order": "none", "formation_energy_with_spin_orbit_eV_per_atom": -0.313, "band_gap_with_spin_orbit_eV": 0.0, "states_at_fermi_level_with_spin_orbit_per_eV_per_atom": 0.26, "dimensions_of_bonding": 3, "is_polar": true, "nearest_neighbours_Å": {"Mg–Au": 2.86, "Au–Au": 2.88}, "neighbours": {"Mg1, Mg2 and Mg3": "12 Au at 2.86 to 2.94 Å [cuboctahedron]", "Au1, Au3, Au4 and Au6": "8 Au at 2.88 to 2.93 Å and 4 Mg at 2.89 to 2.94 Å [cuboctahedron]", "Au2 and Au5": "12 Au at 2.90 to 2.99 Å [cuboctahedron]", "Au7": "4 Mg (2 at 2.87 and 2 at 2.90 Å) and 8 Au (4 at 2.89, 2 at 2.91 and 2 at 2.93 Å) [cuboctahedron]", "Au8 and Au9": "10 Au at 2.88 to 2.99 Å and 2 Mg at 2.86 to 2.89 Å [cuboctahedron]"}, "lowest_mixture_of_other_formulas": [{"formula": "Mg2Au9", "space_group": "C2/m", "share_of_atoms": 0.884, "formation_energy_eV_per_atom": -0.304, "structure_is_by_analogy": true}, {"formula": "Mg3Au10", "space_group": "P6_3/m", "share_of_atoms": 0.116, "formation_energy_eV_per_atom": -0.382, "structure_is_by_analogy": true}], "energy_above_that_mixture_meV_per_atom": 6}, "notes_on_the_results": {"notes": ["No lower state came from starting with parallel spins."]}, "run_times": {"relaxation_and_ground_state": ["The learned potential PET-MAD, first guess at the structure, which DFT may not use (16 atoms): 15 s on 4 vCPUs (AMD EPYC).", "r²SCAN single point, 5 runs (16 atoms): from 21 s (32 k-points, spin-polarised) to 42 s (324 k-points) on 4 vCPUs (AMD EPYC), summing to 2.5 min.", "r²SCAN relaxation, 2 runs (16 atoms): 23 s (243 k-points, 5 steps) and 36 s (324 k-points, 4 steps) on 16 vCPUs (AMD EPYC).", "r²SCAN single point with band energies (16 atoms, 196 k-points, bands at 103 k-points): 25 s on 16 vCPUs (AMD EPYC).", "r²SCAN single point with density of states (16 atoms, 98 k-points, 784-point k-mesh for the density of states): 23 s on 16 vCPUs (Intel Xeon).", "r²SCAN+SOC single point with density of states (16 atoms, 98 k-points, 784-point k-mesh for the density of states): 73 s on 16 vCPUs (AMD EPYC).", "Together these used 59 vCPU-minutes."]}}